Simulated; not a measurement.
{"material": "amorphous P₁₂Te₈₈", "family": "selector and phase-change alloys", "design": {"base": "Te", "second": "P", "second_percent": 12, "third": null, "third_percent": 0, "fourth": null, "fourth_percent": 0}, "nominal_atomic_percent": {"P": 12.0, "Te": 88.0}, "method": "One cell of this glass, which learned potentials quenched from the melt and DFT then relaxed. One cell's values scatter about the glass's. The melts were cooled under a load, which was chosen to bring six trial glasses near their measured densities. So fast a quench leaves more disorder than a real glass has, and the composition may really crystallise or unmix. VASP then calculated the cells in r²SCAN+rVV10 at one k-point, without spin. A cell counts as relaxed if no force is over 0.15 eV/Å. A learned potential proposes how the ions follow a strain or a field, and directions in which it slides are pinned. That can leave one cell's modulus a fifth too high. The moduli are Voigt's averages, an upper bound. Neighbours are counted within 0.4 Å of the sum of their covalent radii but not across four-membered rings, and their means are over the atoms. The mean bond length averages each kind of bond's median. The formation energy is from the elements' crystals and molecules, whose runs had their own cutoff and k-meshes, with no correction. The electrons' responses are plain r²SCAN's. The spectrum is of independent electrons on a finer mesh, with the empty bands raised by HSE06's shift. Tauc's line is fitted where α is 100,000 to 400,000 per cm. The index is at 1550 nm, from that spectrum alone. The index leaves out the defects' absorption, below the Tauc gap or under 0.25 eV in r²SCAN. A nearly gapless cell's index can be a fifth from the others'.", "check_against_measurements": {"summary": "Against measurements on chalcogenide films and glasses, this method's mean error, and its root-mean-square error in a change, were: density 3% low and 4% (32 cases, and 1 with no value); Young's modulus 14% low and 20% (32 cases); index 7% high and 11% (18 cases); dielectric constant κ 4% high and 24% (8 cases, and 2 with no value); Tauc gap 22% low and 29% (27 cases). Over amorphous materials of all sorts, they were 1% high and 2% for 50 bond lengths, and 1% high and 13% for 53 coordination numbers. Between like materials the Tauc gap did no better than predicting no change. There were too few cases to judge dielectric constant κ. No formation energy or thermal conductivity was compared.", "properties": {"density": {"bar": "met", "least_change_taken_as_resolved": "10%"}, "Young's modulus": {"bar": "missed, with an error in a change of 20%, against a bar of 13% and 44% for predicting no change", "least_change_taken_as_resolved": "22%"}, "refractive index": {"bar": "missed, with an error in a change of 11%, against a bar of 3.5% and 22% for predicting no change", "least_change_taken_as_resolved": "13%"}, "mean bond length": {"bar": "missed, with an error in a change of 2.7% among films, against a bar of 2% and 22% for predicting no change", "least_change_taken_as_resolved": "4%"}, "mean coordination number": {"bar": "missed, with an error in a change of 13% (15% among films), against a bar of 10% and 69% for predicting no change", "least_change_taken_as_resolved": "17%"}}, "failed": {"Tauc gap, between like materials": "an error in a change of 29%, against a bar of 9% and 24% for predicting no change"}}, "atoms_in_the_cell": {"P": 12, "Te": 88}, "density_g_per_cm3": 5.489, "youngs_modulus_gpa": 19.849, "mean_coordination": 2.36, "mean_bond_length_angstrom": 2.751, "formation_energy_ev_per_atom": 0.15, "bulk_modulus_gpa": 16.324, "shear_modulus_gpa": 7.65, "failures": [], "structure_from_the_learned_potential": {"cubic_cell_side_angstrom": 15.009, "positions_angstrom": {"P": [[9.622, 4.286, 5.355], [6.438, 9.475, 11.883], [11.541, 2.353, 3.226], [9.818, 2.197, 4.691], [9.706, 4.734, 3.161], [6.679, 7.29, 11.598], [4.127, 4.306, 4.431], [9.705, 8.726, 10.953], [3.596, 2.755, 5.884], [11.959, 4.546, 3.308], [11.812, 4.792, 5.546], [7.595, 8.718, 10.144]], "Te": [[10.741, 10.029, 1.194], [13.281, 9.894, 10.223], [10.912, 6.698, 14.482], [12.521, 13.717, 1.949], [14.532, 9.471, 7.449], [5.267, 0.927, 1.181], [9.874, 11.195, 11.766], [10.491, 0.792, 6.634], [0.044, 3.303, 3.201], [2.649, 0.537, 11.044], [3.815, 5.02, 0.624], [11.423, 12.361, 14.771], [14.454, 3.4, 11.258], [0.059, 5.564, 14.33], [4.194, 7.655, 14.707], [3.789, 12.616, 10.104], [0.085, 12.186, 11.832], [12.051, 2.382, 10.073], [10.92, 8.674, 8.737], [6.106, 5.209, 8.032], [4.082, 10.218, 2.911], [10.495, 5.861, 11.727], [1.84, 8.374, 8.44], [6.36, 5.156, 5.196], [1.154, 5.973, 1.922], [6.895, 9.32, 6.152], [6.301, 10.09, 1.118], [3.662, 10.848, 13.836], [0.613, 12.967, 7.62], [7.61, 13.026, 10.262], [5.271, 10.709, 8.119], [10.759, 10.912, 5.085], [3.775, 12.103, 6.227], [4.522, 6.689, 10.381], [1.65, 0.324, 6.681], [13.239, 12.676, 6.161], [11.594, 7.32, 5.401], [6.416, 0.182, 8.893], [8.648, 10.658, 3.087], [2.728, 10.347, 11.232], [13.446, 14.423, 11.091], [0.377, 4.4, 5.911], [1.504, 14.137, 13.227], [6.735, 6.309, 2.033], [9.935, 14.289, 2.812], [9.239, 7.2, 3.262], [12.677, 4.299, 14.856], [1.369, 13.723, 3.497], [9.733, 1.248, 0.85], [2.608, 7.163, 12.518], [8.255, 9.653, 13.643], [2.341, 3.149, 12.224], [5.579, 1.191, 5.503], [5.504, 12.939, 13.286], [11.502, 13.083, 9.547], [9.63, 14.511, 11.687], [14.142, 7.646, 11.598], [0.637, 6.121, 9.607], [5.937, 13.011, 1.027], [10.522, 4.761, 8.704], [8.805, 2.41, 8.532], [13.754, 7.37, 3.473], [7.907, 0.565, 13.805], [2.415, 6.072, 5.123], [12.089, 0.23, 13.416], [13.219, 1.704, 7.611], [5.046, 8.119, 4.465], [7.941, 4.572, 0.186], [5.764, 1.641, 11.199], [0.768, 2.089, 8.834], [1.917, 12.42, 1.001], [13.463, 1.138, 4.293], [0.159, 10.247, 0.894], [9.918, 3.248, 12.605], [7.798, 13.644, 6.081], [14.084, 11.455, 3.631], [14.508, 1.809, 0.494], [3.786, 3.6, 8.21], [0.547, 9.165, 4.653], [2.899, 1.049, 2.796], [7.637, 3.727, 10.933], [5.651, 4.162, 13.634], [8.889, 6.87, 7.574], [12.815, 8.739, 14.269], [2.188, 2.021, 14.936], [7.153, 1.647, 3.243], [5.93, 12.305, 4.457], [9.189, 11.53, 7.303]]}}, "structure_relaxed_by_dft": {"cubic_cell_side_angstrom": 15.197, "positions_angstrom": {"P": [[9.765, 4.326, 5.341], [6.655, 9.568, 12.243], [11.677, 2.417, 3.194], [10.015, 2.246, 4.704], [9.874, 4.734, 3.148], [6.751, 7.397, 11.902], [4.157, 4.328, 4.602], [9.818, 8.695, 11.1], [3.652, 2.832, 6.123], [12.09, 4.618, 3.36], [11.924, 4.824, 5.587], [7.674, 8.788, 10.434]], "Te": [[11.408, 10.158, 1.145], [13.331, 9.869, 10.396], [10.924, 6.889, 14.509], [12.822, 13.974, 1.78], [14.584, 9.507, 7.716], [5.254, 1.023, 1.561], [10.068, 11.117, 11.945], [10.755, 0.903, 6.675], [0.117, 3.164, 3.278], [2.871, 0.463, 11.238], [3.646, 5.094, 0.567], [11.775, 12.589, 14.795], [14.717, 3.244, 11.511], [15.163, 5.576, 14.516], [4.553, 7.641, 15.024], [3.354, 13.107, 9.752], [15.07, 12.37, 11.865], [12.281, 2.513, 10.249], [10.961, 8.601, 8.847], [6.086, 5.416, 8.226], [4.154, 10.433, 2.833], [10.465, 5.978, 11.866], [1.734, 8.371, 8.631], [6.275, 5.374, 5.395], [1.106, 6.049, 1.9], [6.858, 9.48, 6.056], [6.344, 10.379, 1.022], [3.529, 11.617, 13.834], [0.547, 13.086, 7.747], [7.565, 13.002, 10.31], [5.153, 10.45, 7.952], [10.847, 10.815, 4.981], [4.267, 12.728, 6.452], [4.51, 7.014, 10.728], [1.672, 0.258, 6.856], [13.368, 12.798, 6.265], [11.63, 7.371, 5.432], [6.705, 0.023, 8.91], [8.729, 10.511, 3.042], [2.934, 10.794, 11.274], [13.436, 14.502, 11.004], [0.345, 4.352, 5.999], [1.092, 14.53, 13.144], [6.803, 6.409, 1.919], [10.254, 14.392, 2.768], [9.324, 7.234, 3.039], [12.571, 4.719, 15.043], [1.441, 13.551, 3.63], [9.702, 1.156, 0.837], [2.793, 7.778, 12.881], [8.565, 9.73, 13.943], [2.453, 3.138, 12.58], [5.615, 1.238, 5.775], [5.633, 13.469, 13.543], [11.468, 13.1, 9.535], [9.656, 14.43, 11.748], [14.497, 7.72, 11.804], [0.486, 6.151, 9.809], [5.912, 13.305, 1.113], [10.667, 4.804, 8.712], [9.071, 2.449, 8.595], [13.853, 7.388, 3.623], [8.066, 0.49, 13.809], [2.341, 6.059, 5.15], [12.126, 0.124, 13.357], [13.541, 1.673, 7.855], [4.99, 8.224, 4.314], [7.958, 4.566, 0.099], [5.955, 1.588, 11.103], [0.892, 2.033, 9.08], [1.384, 12.997, 0.866], [13.589, 1.184, 4.332], [0.754, 10.17, 1.069], [9.908, 3.344, 12.815], [8.261, 13.789, 5.918], [14.291, 11.589, 3.881], [14.765, 1.905, 0.568], [3.689, 3.894, 8.371], [0.402, 9.194, 4.866], [2.918, 0.821, 3.026], [7.77, 3.761, 10.96], [5.645, 3.894, 13.927], [8.945, 6.855, 7.595], [13.746, 9.255, 14.927], [2.248, 1.979, 15.185], [7.277, 1.646, 3.58], [6.176, 12.582, 4.49], [9.321, 11.489, 7.228]]}}, "run_times": ["melt and quench on a learned NEP in LAMMPS, and an anneal on PET-MAD-S 1.6, 6 runs (100 atoms): 662 to 1,241 s each on 4 vCPUs (AMD EPYC, Intel Xeon).", "r²SCAN+rVV10 relaxation in VASP, 6 runs (100 atoms): 505 to 3,988 s each on 16 vCPUs (AMD EPYC, Intel Xeon).", "a step, with no result, 4 runs: 94 to 13,613 s each on 16 vCPUs (AMD EPYC, Intel Xeon).", "r²SCAN+rVV10 elastic constants in VASP, 6 runs (100 atoms): 1,492 to 2,613 s each on 16 vCPUs (AMD EPYC, Intel Xeon).", "HSE06 levels in VASP, 4 runs (100 atoms): 228 to 291 s each on 16 vCPUs (AMD EPYC).", "r²SCAN optical spectrum in VASP, 4 runs (100 atoms): 650 to 1,007 s each on 16 vCPUs (AMD EPYC, Intel Xeon)."]}